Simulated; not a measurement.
{"formula": "La2O3", "space_group": "Ia-3", "property": "a dopant's or impurity's charge states, levels and formation energy", "of": {"defect": "In on La's site", "site": ["La", "8a", 0, 0, 0]}, "series": ["Guests on La's site in La2O3 (Ia-3)", "In on La's site in different crystals"], "results": {"r²SCAN": {"method": {"name": "r²SCAN supercell at one k-point, searched from several starting structures in PBEsol, corrected for its size, and set against HSE06's band edges, with the energies of the states that are stable or nearly so from a larger supercell of 160 atoms", "program": "VASP 6.6.1 for the supercells and the alignment of the band edges, and our DFT code for the host's permittivities, gap in HSE06 and competing phases, with our own scripts for the search, the relaxations and the size correction", "known_error": "As it's run here, against 16 measured levels of s and p elements on a site (12 in Si or Ge), this method was 0.09 eV off on average, or 7% of the gap (34% at worst), where guessing mid-gap is 31% off. That passed our mark. It gave no value for 2 more. The tests of the method as it's run here weren't blind: the calculation, and our rules for which values count, were refined after results on those cases had been seen, though nothing was fitted to them. Localised holes have come out as much as 0.8 eV too deep, which for Zn in Ga₂O₃ was 108% of the measured depth. Formation energies were checked only for 8 interstitial 3d metals in Si, and were 0.43 eV (16%) from measured ones on average, and mostly too low.", "formation_energies": "They are VASP's, all lowered by 0.10 eV, which is our DFT code's difference from it on single points at a charge of 0, each with its own elements. That is because VASP's PAW files here are lighter."}, "values": {"host_band_gap_in_HSE06_eV": 4.92, "stable_charges": [2, 1, 0, -2], "transition_levels": [{"charges": "+2/+1", "above_valence_band_eV": null, "below_conduction_band_eV": null}, {"charges": "+1/0", "rests_on": "the carrier's orbital in the distorted cell without it, which avoids self-interaction", "above_valence_band_eV": 0.75, "below_conduction_band_eV": 4.18, "kind": "hole localised at the defect"}, {"charges": "0/-2", "above_valence_band_eV": 3.86, "below_conduction_band_eV": 1.07}], "formation_energy_with_fermi_level_at_valence_band_top_eV": {"+2": -0.08, "+1": 0.3, "0": 1.04, "-1": 5.41, "-2": 8.76}, "formation_energy_with_fermi_level_in_mid_gap_eV": 1.04, "growth_for_these_energies": {"favours_the_defect": "most", "chemical_potentials_from_elements_at_0_K_eV": {"In": -3.15, "La": -7.53}, "in_equilibrium_with": ["solid LaInO₃ from the Materials Project"]}, "unpaired_electrons": {"+2": 0, "+1": 1, "0": 0, "-2": 0}, "capture_of_a_carrier": {"charge_before": 1, "captures": "electron", "zero_phonon_line_eV": 4.18, "relaxation_energy_eV": 1.17, "mean_phonon_energy_meV": 46, "huang_rhys_factor": 25.3, "classical_barrier_to_nonradiative_capture_eV": 1.93, "emission_peak_if_radiative_eV": 3.01, "emission_width_at_300_K_eV": 0.65}, "further_charges_may_be_stable": true}, "bader_charges": {"method": "Bader's partition of r²SCAN's density in our DFT code, on VASP's structures and spins, in units of e. They are usually much smaller than formal charges.", "by_the_cell's_charge": {"+2": {"guest": 1.92, "atom_that_it_replaces": 2.11, "nearest_neighbours": [{"element": "O", "count": 6, "mean_charge": -1.17, "in_the_perfect_crystal": -1.4}]}, "0": {"guest": 1.91, "atom_that_it_replaces": 2.11, "nearest_neighbours": [{"element": "O", "count": 6, "mean_charge": -1.38, "in_the_perfect_crystal": -1.4}]}, "−2": {"guest": 0.73, "atom_that_it_replaces": 2.11, "nearest_neighbours": [{"element": "O", "count": 6, "mean_charge": -1.38, "in_the_perfect_crystal": -1.4}]}}}, "second_code": {"method": "Our DFT code repeated the stable states in r²SCAN as single points on VASP's structures and spins, with its own PAW files and its own energies of the elements. It then searched each for a lower electronic state, with the spin free and the atoms held. The structures, the band edges, any change in a larger supercell and any hydrogen-like estimate are taken from the first calculation, so those aren't checked. For a localised carrier only the closed shell at its structure was repeated, since its energy is taken from that.", "levels_above_valence_band": {"(+1/0)": {"VASP_eV": 0.75, "dft_eV": 0.75, "difference_as_percent_of_the_gap": 0.1}, "(0/−2)": {"VASP_eV": 3.86, "dft_eV": 3.88, "difference_as_percent_of_the_gap": 0.5}}, "formation_energy_from_the_elements_in_mid_gap": {"VASP_eV": 5.53, "dft_eV": 5.42, "difference_as_percent": -1.9}, "search_by_charge": {"+2": "It found no state more than 0.05 eV lower.", "0": "It found no state more than 0.05 eV lower.", "−2": "It found no state more than 0.05 eV lower."}}, "g0w0": {"method": "Our DFT code ran G₀W₀ from r²SCAN, without spin–orbit coupling, on the host's own cell, with a k-mesh of 2×2×2, and on the defect's closed shells, with the supercell's 80 sites and one k-point. A closed shell's quasiparticle gives the level with the atoms held, and our own code corrects that for the cell's size, taking its charge as a point. VASP's energy of the relaxation that follows is added where an electron leaves, and subtracted where one arrives. A level that takes several electrons at once is the mean of its steps. These levels weren't converged in the cell's size or checked against measurements, and a d or f level can depend strongly on the functional from which G₀W₀ starts.", "host's_gap_eV": 5.26, "levels": {"(0/−2)": {"r²SCAN's_level_as_percent_of_HSE06's_gap": 78, "G₀W₀'s_level_above_its_valence_band_eV": 4.08, "as_percent_of_its_gap": 78, "steps": [{"from_charge": 0, "to_charge": -1, "G₀W₀'s_level_with_the_atoms_held_eV": 5.24, "r²SCAN's_relaxation_energy_eV": 0.5}, {"from_charge": -2, "to_charge": -1, "G₀W₀'s_level_with_the_atoms_held_eV": 2.1, "r²SCAN's_relaxation_energy_eV": 1.34, "change_in_a_larger_supercell_eV": -0.02}]}}}}, "HSE06": {"method": {"name": "HSE06 supercell at one k-point, with the atoms relaxed from where r²SCAN left them after a search in PBEsol, and corrected for its size, with r²SCAN's changes of energy in a larger supercell of 160 atoms", "program": "Our DFT code, after the semilocal runs in VASP 6.6.1, with our own scripts for the search, the relaxations and the size correction", "known_error": "As it's run here, against 18 measured levels of s and p elements on a site (13 in Si or Ge), this method was 0.08 eV off on average, or 9% of the gap (36% at worst), and mostly too high, where guessing mid-gap is 32% off. That passed our mark. The tests of the method as it's run here weren't blind: the calculation, and our rules for which values count, were refined after results on those cases had been seen, though nothing was fitted to them. It usually binds a localised hole less deeply than the study in r²SCAN does."}, "values": {"host_band_gap_eV": 4.94, "stable_charges": [2, 0, -2], "transition_levels": [{"charges": "+2/0", "above_valence_band_eV": 0.72, "below_conduction_band_eV": 4.22}, {"charges": "0/-2", "above_valence_band_eV": 3.81, "below_conduction_band_eV": 1.13}], "further_charges_may_be_stable": true}}, "DD-RSH-CAM": {"method": {"name": "DD-RSH-CAM supercell at one k-point, with the atoms relaxed from where r²SCAN left them after a search in PBEsol, and corrected for its size, with r²SCAN's changes of energy in a larger supercell of 160 atoms", "program": "Our DFT code, after the semilocal runs in VASP 6.6.1, with our own scripts for the search, the relaxations and the size correction", "known_error": "As it's run here, against 16 measured levels of s and p elements on a site (13 in Si or Ge), this method was 0.10 eV off on average, or 10% of the gap (42% at worst), and mostly too high, where guessing mid-gap is 31% off. That passed our mark. It gave no value for 2 more. The tests of the method as it's run here weren't blind: the calculation, and our rules for which values count, were refined after results on those cases had been seen, though nothing was fitted to them. Localised holes have come out over 1 eV too deep, which for Li in MgO is over 150% of the measured depth."}, "values": {"host_band_gap_eV": 6.22, "stable_charges": [2, 0, -2], "transition_levels": [{"charges": "+2/0", "above_valence_band_eV": 1.74, "below_conduction_band_eV": 4.47}, {"charges": "0/-2", "above_valence_band_eV": 4.79, "below_conduction_band_eV": 1.42}], "further_charges_may_be_stable": true}}}, "formation_energy_from_the_elements_in_mid_gap": {"about": "The guest comes from its element at 0 K, and any atom that it replaces returns to its own, so no compound limits their chemical potentials. The Fermi level is in the middle of HSE06's gap, and each method has its own lowest charge there. The elements have r²SCAN's structures and magnetic orders in each method, but for weak moments and moves worth under 0.05 eV, and any change that r²SCAN found in a larger supercell is added in each. Unless it's noted otherwise, the r²SCAN and rev-vdW-DF2 values are VASP's, shifted by our DFT code's difference from it on single points in r²SCAN. The HSE06 value comes from the same code and supercells as its levels, with no dispersion forces. The rev-vdW-DF2 value comes from single points in VASP on r²SCAN's structures and spins, at each charge within 0.5 eV of the lowest in r²SCAN. HSE06's and rev-vdW-DF2's formation energies haven't been checked against measurements. HSE06's value rests on elemental La, and a hybrid is poorly suited to a metal with partly filled d bands.", "r²SCAN": {"program": "VASP, shifted towards our DFT code", "charge": 0, "energy_eV": 5.42}, "HSE06": {"program": "our DFT code", "charge": 0, "energy_eV": 5.68, "by_charge_with_fermi_level_at_valence_band_top_eV": {"+2": 4.23, "0": 5.68, "−2": 13.31}}, "rev-vdW-DF2": {"program": "VASP, shifted towards our DFT code", "charge": 0, "energy_eV": 5.47}, "agreement": {"on_the_sign": "they agree", "spread_eV": 0.26, "spread_as_percent_of_the_mean_size": 5}}, "explaining_quantities": {"about": "These are for the first supercell, and the charges that came out stable, except those whose energy is only an estimate. Each functional relaxes from the last one's structure, and stops once it's predicted to gain under 8 meV more (16 in r²SCAN, after its first step), so distances may be a few hundredths of an Å off its own minimum, or still the last one's. One k-point can split bonds that should be equal, by as much as 6% for a soft centre in a narrow gap, and so a splitting of that size doesn't show a real distortion. A guest's move off its site may be false too. Orbitals are Kohn–Sham ones at the supercell's one k-point, which misses the band edges, and count from that functional's own valence-band top with no correction for the cell's charge, so they aren't transition levels. The nearest atoms needn't all be bonded.", "host_band_edges_on_r²SCAN's_structure_with_the_mean_potentials_aligned": {"r²SCAN": {"valence_band_top_eV": 0.0, "conduction_band_bottom_eV": 3.9}, "HSE06": {"valence_band_top_eV": -0.68, "conduction_band_bottom_eV": 4.25}}, "host_static_permittivity_in_r²SCAN_principal_values": [17.3, 17.3, 17.3], "r²SCAN": {"moments_and_shares": "within VASP's atomic spheres", "nearest_atoms_of_the_replaced_atom_Å": {"O": [2.45, 2.45, 2.45, 2.45, 2.45, 2.45]}, "by_charge": {"+2": {"nearest_atoms_Å": {"O": [2.13, 2.14, 2.24, 2.25, 2.25, 2.33]}, "guest_off_its_site_Å": 0.39, "largest_move_of_a_host_atom_Å": 0.82, "the_cell's_moment_μB": 0, "highest_filled_orbital": {"eV": -0.09, "percent_on_the_guest": 0}, "lowest_empty_orbital": {"eV": 3.16, "percent_on_the_guest": 0}}, "+1": {"nearest_atoms_Å": {"O": [2.2, 2.21, 2.23, 2.26, 2.3, 2.31]}, "guest_off_its_site_Å": 0.15, "largest_move_of_a_host_atom_Å": 0.39, "percent_of_the_trapped_carrier_on_the_guest": 1}, "0": {"nearest_atoms_Å": {"O": [2.29, 2.29, 2.29, 2.29, 2.29, 2.29]}, "guest_off_its_site_Å": 0.0, "largest_move_of_a_host_atom_Å": 0.19, "the_cell's_moment_μB": 0, "highest_filled_orbital": {"eV": -0.06, "percent_on_the_guest": 1}, "lowest_empty_orbital": {"eV": 3.85, "percent_on_the_guest": 19}}, "-2": {"no_atom_moved_in_this_functional": true, "nearest_atoms_Å": {"O": [2.73, 2.74, 2.75, 2.76, 2.77, 2.78]}, "guest_off_its_site_Å": 0.03, "largest_move_of_a_host_atom_Å": 0.35, "the_cell's_moment_μB": 0, "highest_filled_orbital": {"eV": 1.7, "percent_on_the_guest": 44}, "lowest_empty_orbital": {"eV": 4.15, "percent_on_the_guest": 15}}}}, "HSE06": {"moments_and_shares": "Hirshfeld's and Voronoi's, in our DFT code", "nearest_atoms_of_the_replaced_atom_Å": {"O": [2.45, 2.45, 2.45, 2.45, 2.45, 2.45]}, "by_charge": {"+2": {"nearest_atoms_Å": {"O": [2.13, 2.24, 2.25, 2.26, 2.31]}, "guest_off_its_site_Å": 0.39, "largest_move_of_a_host_atom_Å": 0.83, "the_cell's_moment_μB": 0, "highest_filled_orbital": {"eV": -0.1, "percent_on_the_guest": 0}, "lowest_empty_orbital": {"eV": 4.7, "percent_on_the_guest": 1}}, "0": {"nearest_atoms_Å": {"O": [2.29, 2.29, 2.29, 2.29, 2.29, 2.29]}, "guest_off_its_site_Å": 0.0, "largest_move_of_a_host_atom_Å": 0.18, "the_cell's_moment_μB": 0, "highest_filled_orbital": {"eV": -0.04, "percent_on_the_guest": 1}, "lowest_empty_orbital": {"eV": 4.9, "percent_on_the_guest": 9}}, "-2": {"nearest_atoms_Å": {"O": [2.74, 2.75, 2.77, 2.77, 2.78, 2.79]}, "guest_off_its_site_Å": 0.03, "largest_move_of_a_host_atom_Å": 0.36, "the_cell's_moment_μB": 0, "highest_filled_orbital": {"eV": 1.98, "percent_on_the_guest": 41}, "lowest_empty_orbital": {"eV": 5.14, "percent_on_the_guest": 19}}}}, "DD-RSH-CAM": {"moments_and_shares": "Hirshfeld's and Voronoi's, in our DFT code", "nearest_atoms_of_the_replaced_atom_Å": {"O": [2.45, 2.45, 2.45, 2.45, 2.45, 2.45]}, "by_charge": {"+2": {"nearest_atoms_Å": {"O": [2.11, 2.24, 2.24, 2.26, 2.28]}, "guest_off_its_site_Å": 0.38, "largest_move_of_a_host_atom_Å": 0.86, "the_cell's_moment_μB": 0, "highest_filled_orbital": {"eV": -0.1, "percent_on_the_guest": 0}, "lowest_empty_orbital": {"eV": 6.14, "percent_on_the_guest": 3}}, "0": {"nearest_atoms_Å": {"O": [2.28, 2.28, 2.28, 2.28, 2.28, 2.28]}, "guest_off_its_site_Å": 0.0, "largest_move_of_a_host_atom_Å": 0.19, "the_cell's_moment_μB": 0, "highest_filled_orbital": {"eV": -0.01, "percent_on_the_guest": 2}, "lowest_empty_orbital": {"eV": 6.22, "percent_on_the_guest": 7}}, "-2": {"nearest_atoms_Å": {"O": [2.75, 2.76, 2.77, 2.78, 2.79, 2.8]}, "guest_off_its_site_Å": 0.04, "the_cell's_moment_μB": 0, "highest_filled_orbital": {"eV": 2.36, "percent_on_the_guest": 45}, "lowest_empty_orbital": {"eV": 6.4, "percent_on_the_guest": 22}}}}}, "structure": {"host": {"relaxed_in": "r²SCAN", "relaxed_by": "our DFT code", "cell": {"a": 11.379}, "sites": [["La", "8a", 0, 0, 0], ["La", "24d", 0.2789, 0, 0.25], ["O", "48e", 0.102, 0.1393, 0.6285]], "starting_structure": "a calculated one from the Materials Project"}, "defect_in_r²SCAN": {"supercell_vectors_Å": [[0.0, 0.0, -11.379], [0.0, 11.379, 0.0], [11.379, 0.0, 0.0]], "the_16_nearest_atoms_from_the_guest_by_charge_Å": {"+2": [["O", -1.22, 0.81, -1.55], ["O", -0.83, 1.34, 1.44], ["O", 1.65, 1.13, -1.0], ["O", 1.6, -1.37, 0.79], ["O", -1.24, -1.57, 1.03], ["O", 1.36, -1.77, -0.69], ["La", -2.62, 2.24, 0.02], ["La", 0.23, 2.57, -2.49], ["La", -2.22, -0.27, 2.85], ["La", 2.78, -0.2, -2.74], ["La", 0.26, -3.11, 2.41], ["La", -2.92, -0.31, -2.85], ["La", 0.29, 2.57, 3.2], ["La", 3.07, 2.88, 0.05], ["La", -2.59, -3.4, -0.02], ["O", -1.34, 3.94, -1.15]], "+1": [["O", -1.33, 0.92, -1.5], ["O", -0.93, 1.42, 1.42], ["O", 1.49, -1.07, 1.27], ["O", 1.06, -1.6, -1.19], ["O", 1.57, 1.32, -1.03], ["O", -1.42, -1.49, 1.04], ["La", -2.73, 2.37, 0.03], ["La", 0.08, 2.71, -2.46], ["La", -2.37, -0.12, 2.82], ["La", 2.58, -0.05, -2.77], ["La", 0.1, -2.92, 2.44], ["La", 3.0, -2.65, -0.01], ["La", -3.07, -0.13, -2.83], ["La", 0.11, 2.73, 3.17], ["La", 2.92, 3.05, 0.03], ["La", -2.74, -3.24, -0.02]], "0": [["O", 1.41, -1.0, 1.5], ["O", -1.5, -1.4, 1.01], ["O", 1.49, 1.41, -1.01], ["O", -1.41, 1.01, -1.49], ["O", 1.01, -1.49, -1.41], ["O", -1.01, 1.5, 1.41], ["La", 2.79, -2.45, -0.02], ["La", 2.46, 0.03, -2.79], ["La", 0.02, -2.79, 2.45], ["La", -0.03, 2.79, -2.45], ["La", -2.45, -0.02, 2.79], ["La", -2.79, 2.46, 0.03], ["La", -2.82, -3.15, -0.03], ["La", -3.15, -0.02, -2.82], ["La", -0.03, -2.82, -3.15], ["La", 3.15, 0.03, 2.83]], "-2": [["O", -1.32, 1.78, 1.59], ["O", 1.79, 1.59, -1.33], ["O", 1.6, -1.34, 1.79], ["O", -1.58, 1.39, -1.78], ["O", -1.78, -1.59, 1.4], ["O", 1.41, -1.8, -1.59], ["La", -2.81, 2.54, -0.01], ["La", 2.55, -0.02, -2.81], ["La", 0.05, 2.85, -2.51], ["La", -0.01, -2.82, 2.55], ["La", -2.51, 0.04, 2.86], ["La", 2.86, -2.52, 0.05], ["La", -3.15, 0.03, -2.82], ["La", -2.82, -3.16, 0.04], ["La", 0.04, -2.83, -3.15], ["La", 2.86, 3.18, 0.0]]}}}, "notes": {"on all the methods": ["Charges from +2 to −2 were calculated, in a supercell of 80 atoms whose images lie 11.4 Å apart. There, at one mean-value k-point, away from Γ, VASP relaxed 84 defect structures with PBEsol, and then, with r²SCAN, the best at each charge that the defect held. A relaxation stops, often at its first step in the second functional, once it is predicted to gain under 4 meV more in the first or 8 meV in the second (16 after its first step), and that gain is counted. One that runs out of steps may have up to 50 meV left. The size correction (after Kumagai and Oba) uses a static permittivity of 17.3. Of the structures in PBEsol, 24 began from random distortions on the reported site, at charges of +2, 0, −1 and −2, and twelve of these came to no usable end. Where PBEsol left other forms near the best there, the lowest few were relaxed in r²SCAN too. Last, three in PBEsol began from the best structure of a nearby charge. That stage found no clearly lower state that is counted. Since the first supercell's size can decide between close structures, two more of them, at a charge of −2, were relaxed in r²SCAN in a larger one too. No clearly lower state came of that. Each of two sites of La had its own search through the charges. The numbers here are for the site La1, on which the defect costs least in r²SCAN, to within 0.1 eV, in mid-gap.", "Much of the conduction-band bottom lies on La, whose 4f levels r²SCAN misplaces, so the defect's levels are less sure than usual.", "The levels on the other site are only for information, and are from r²SCAN's energies in the first supercell, counted from HSE06's valence-band top. On La2 it costs 0.11 eV more in mid-gap, and has (+3/+2) at 0.38 eV; (+2/+1) at 0.73 eV; (+1/0) at 0.75 eV; (0/−2) at 3.91 eV.", "The search didn't go past a charge of +2, at which two O are bonded to each other. Such a state can often take a further hole, so a higher charge may be stable.", "An electron that might trap itself beside it wasn't sought.", "This In has no valence electron left to give once the defect's charge is 0, so at +2 the further holes are on the host's atoms.", "Only the nearest neighbours are listed, so longer bonds may be left out.", "An element's sites are numbered in the order in which the structure lists them.", "Every value leaves out spin–orbit coupling, which in r²SCAN hardly changes the host's gap.", "The host was relaxed with its symmetry kept. On a coarser k-mesh that both codes took, VASP's gap with the supercell's PAW files differs from our DFT code's in HSE06 by +0.018 eV (+0.4%), and in DD-RSH-CAM by −0.001 eV (+0.0%).", "DD-RSH-CAM's share of exact exchange comes from the electronic permittivity in r²SCAN, and wasn't made self-consistent. Fitted to the screening in the random-phase approximation on r²SCAN's bands, its inverse range is 1.35 Å⁻¹.", "The search can still miss a lower structure. In 91 settled defects of a random sample, twelve further random starting structures at each charge that they held lowered the least energy at some Fermi level by over 0.1 eV in 11, in r²SCAN's first supercell. The median of those falls was 0.4 eV (17% of the gap), and the largest 1.9 eV. Counting unstable charges too, 27 of 424 states fell by over 0.1 eV. This record's values include no such further random structures.", "To scale any error here, 0.1 eV is 2% of this crystal's gap in HSE06. The tests and other runs of ours that the methods' notes cite mostly used earlier builds of the programs."], "on r²SCAN": ["Aligned by the mean electrostatic potential, HSE06's valence-band top lies 0.67 eV below r²SCAN's, and its conduction-band bottom 0.35 eV above r²SCAN's, whose gap is 3.90 eV with the supercell's settings. Unless it is said below, a deep level stays put while those edges move, so its depth changes by that edge's shift.", "With r²SCAN, VASP also relaxed the states that are stable or nearly so in a larger supercell, of 160 atoms whose images lie 16.1 Å apart, and corrected them likewise. That changed their energies by +0.02 eV at +2, −0.02 eV at +1 with the hole trapped, +0.01 eV at 0, +0.01 eV at −1 and −0.01 eV at −2. The results include those changes, while the structures and the relaxation that follows a capture are the first cell's. Any other charge takes the change of the nearest one that was repeated without a trapped carrier. Counting from the valence-band top, the first cell alone gave (+2/+1) unsettled at 0.42 eV; (+1/0) at 0.72 eV; (0/−2) at 3.87 eV.", "The level (+2/+1) isn't settled, since if the localised hole comes out too deep, it comes out too near the valence band. The crossing (+2/0) doesn't depend on that, and lies 0.56 eV above the valence-band top. At the level (+1/0) the hole is localised on a pair of O that were 2.97 Å apart. Its energy is taken from the orbital that it empties, in the distorted cell with that orbital filled, since r²SCAN would spread it out, and moves with the valence-band top from r²SCAN to HSE06. The level (0/−2) takes more than one electron at once (negative U), and there the charge −1 lies 0.51 eV higher.", "At a charge of 0, it has 6 O at 2.29 Å, where La had 6 O at 2.45 Å. At a charge of +2, it has 6 O at 2.13 to 2.33 Å, where La had 6 O at 2.45 Å, and lies 0.4 Å off the site, and 2 O atoms have moved 0.8 Å towards the defect's site, and two O have formed a bond of 1.55 Å. At a charge of −2, it has 6 O at 2.73 to 2.78 Å, where La had 6 O at 2.45 Å. At a charge of +1 the defect has the localised hole. It is shared by two O, which close from 2.97 to 2.55 Å and hold 44% and 40% of its orbital.", "At a charge of +1 the defect can capture an electron from the conduction-band bottom, which frees 4.18 eV. The atoms then move, by 3.2 amu^½ Å in mass-weighted distance, and give 1.17 eV to phonons, so the emission peaks at 3.01 eV. Of that relaxation, 0.31 eV is the correction for the cell's size, mostly for the ions' polarisation beyond it. The motion and its forces are only those within the cell. By the forces that set off that motion, the phonons' mean energy is 46 meV, and so the Huang–Rhys factor is 25. That makes the band 0.55 eV wide at half its height in the cold, and 0.65 eV at 300 K. The two states' parabolas cross 1.9 eV up, which is the classical barrier to capture without light. Any error in HSE06's gap passes into these energies. Stiff modes rule the phonons' mean energy, so the Huang–Rhys factor is a lower bound. In our tests of an earlier version of this method in GaN, emission peaks were 0.15 to 0.9 eV too low, or 4 to 26% of its gap.", "By this method a hole also traps itself in the perfect crystal, by 0.36 eV, so no more than the rest of its depth binds it to the defect.", "These numbers aren't settled, and are only for information. Counted from the valence-band top, the runs put the level (+2/+1) at 0.38 eV.", "O₂ is taken as no richer than at 1000 K and 1 bar, and all else is at 0 K. With the Fermi level less than 0.04 eV above the valence-band top, or less than 0.55 eV below the conduction-band bottom, its energy is below zero, so it would form until it had pushed the Fermi level back.", "The charge +1 is stable by only 0.18 eV, which is within this method's error, so it may not be stable at all. HSE06 often makes so wide a gap too narrow, by a few tenths of an eV or, in the widest, by over 2 eV, so levels may lie further from one edge or both than is given, and one just inside the true gap may be missed. The edges' error also passes into the formation energies of charged states, and of those with a shallow or localised carrier.", "At a charge of +2, some of the holes are in a bond between the host's own O atoms. In r²SCAN the lowest such bond that we found in the perfect crystal, calculated likewise, has its own level (+2/0) 0.42 eV above the valence-band top.", "The chemical potentials rest on energies at 0 K in r²SCAN, by our DFT code, of the elements, the host and any competing phases, each relaxed within its symmetry and searched for lower magnetic states in small cells. Those phases were picked from lists of known and predicted crystals by earlier calculations and learned potentials' estimates, so one may have been missed. Unmeasured cells that seem to be only the host with a little of the guest weren't counted.", "The formation energy depends only on the difference between the two chemical potentials, and other pairs may give the same.", "Between the charges +2 and 0 this In's Bader charge changes by only 0.01 e, so the carriers that make that difference probably lie mostly on the host's atoms."], "on HSE06": ["Our DFT code then relaxed the perfect cell and five of the defect's structures in HSE06, on the same lattice. The perfect cell's atoms moved by up to 0.01 Å, which gained 0.01 eV, and the defect's structures were given the same moves beforehand. The valence-band top and the gap of 4.94 eV are HSE06's by our DFT code for the crystal's own cell, whose atoms were relaxed likewise, but on a k-mesh and with its symmetry kept. That widened the gap by 0.02 eV.", "At each structure's end our DFT code searched for a lower electronic state, with the net spin free. The atoms were held in that search, so it can miss a state that is lower only once they have moved. For the states that count it found none more than 0.03 eV lower.", "With r²SCAN, VASP also relaxed the states that are stable or nearly so in a larger supercell, of 160 atoms whose images lie 16.1 Å apart, and corrected them likewise. That changed their energies by +0.02 eV at +2, −0.02 eV at +1, +0.01 eV at 0, +0.01 eV at −1 and −0.01 eV at −2. HSE06 wasn't run in that cell, and its energies at those charges are given the same changes. Any other charge takes the change of the nearest one that was repeated without a trapped carrier. Where its own hole is spread and not trapped, that state takes the change of the one without it.", "As the Fermi level rises through the gap, the defect's charge goes from +2 to 0, then −2. (+2/0) lies 0.72 eV above the valence-band top and 4.22 eV below the conduction-band bottom. It takes more than one electron at once (negative U), and there the charge +1 lies 0.19 eV higher. (0/−2) lies 3.81 eV above the valence-band top and 1.13 eV below the conduction-band bottom. It takes more than one electron at once (negative U), and there the charge −1 lies 0.55 eV higher.", "Counting from the valence-band top, the study from r²SCAN's energies, in HSE06's gap of 4.92 eV on r²SCAN's structure, has (+2/+1) unsettled at 0.38 eV; (+1/0) at 0.75 eV; (0/−2) at 3.86 eV. That study's energy at a charge of +1 isn't plain r²SCAN's, whose self-interaction tends to spread a carrier. The trapped hole's energy is taken from its orbital, as calculated in the same structure without that carrier.", "At a charge of 0, it has 6 O at 2.29 Å, where La had 6 O at 2.45 Å. At a charge of −2, it has 6 O at 2.74 to 2.79 Å, where La had 6 O at 2.45 Å.", "The defect's own relaxation in HSE06 gained 0.04 eV at +2, 0.02 eV at +1, 0.01 eV at 0, 0.00 eV at −1 and 0.00 eV at −2. With self-interaction taken out, the study in r²SCAN traps a hole 0.75 eV from the valence-band top, at a charge of +1. Methods can differ by half an eV or more on such a carrier, even on one structure.", "The following capture's numbers are only for information, and aren't settled, since one of its two states isn't counted as stable. At a charge of +2 the defect can capture an electron from the conduction-band bottom, which frees 4.03 eV. Of that relaxation, 0.30 eV is the correction for the cell's size, mostly for the ions' polarisation beyond it. The motion and its forces are only those within the cell. By the forces that set off that motion, the phonons' mean energy is 29 meV, and so the Huang–Rhys factor is 124. That makes the band 0.77 eV wide at half its height in the cold, and 1.08 eV at 300 K. The two states' parabolas cross 0.01 eV up, which is the classical barrier to capture without light. Any error in HSE06's gap passes into these energies. This capture is at the level (+2/+1), 0.92 eV above the valence-band top and 4.03 eV below the conduction-band bottom. That isn't among the levels above, since the state at a charge of +1 misses being stable by 0.19 eV where it comes nearest. In that state, with one unpaired electron and 90% of the atoms' spin on two O, it has 6 O at 2.19 to 2.31 Å, where La had 6 O at 2.45 Å.", "In the study in r²SCAN, but for the move of the valence-band top to HSE06's, the last hole at a charge of +2 is bound hardly more deeply, if at all, than one that traps itself in the perfect crystal, which gains 0.36 eV with its self-interaction avoided. So it may belong or pass to the host, and that charge may not be stable. HSE06 often makes so wide a gap too narrow, by a few tenths of an eV or, in the widest, by over 2 eV, so levels may lie further from one edge or both than is given, and one just inside the true gap may be missed.", "At a charge of +2, some of the holes are in a bond between the host's own O atoms. In HSE06 the lowest such bond that we found in the perfect crystal, calculated likewise, has its own level (+2/0) 0.59 eV above the valence-band top. To move two of the defect's holes into one far away would cost 0.27 eV at +2."], "on DD-RSH-CAM": ["Our DFT code then relaxed the perfect cell and five of the defect's structures in DD-RSH-CAM, on the same lattice. The perfect cell's atoms moved by up to 0.01 Å, which gained 0.02 eV, and the defect's structures were given the same moves beforehand. The valence-band top and the gap of 6.22 eV are DD-RSH-CAM's by our DFT code for the crystal's own cell, whose atoms were relaxed likewise, but on a k-mesh and with its symmetry kept. That widened the gap by 0.03 eV. DD-RSH-CAM's share of exact exchange falls from 100% at short range to 25% at long range, which is the inverse of the crystal's electronic permittivity, and is half way between at 0.4 Å.", "At each structure's end our DFT code searched for a lower electronic state, with the net spin free. The atoms were held in that search, so it can miss a state that is lower only once they have moved. For the states that count it found none more than 0.03 eV lower.", "With r²SCAN, VASP also relaxed the states that are stable or nearly so in a larger supercell, of 160 atoms whose images lie 16.1 Å apart, and corrected them likewise. That changed their energies by +0.02 eV at +2, −0.02 eV at +1, +0.01 eV at 0, +0.01 eV at −1 and −0.01 eV at −2. DD-RSH-CAM wasn't run in that cell, and its energies at those charges are given the same changes. Any other charge takes the change of the nearest one that was repeated without a trapped carrier. Where its own hole is spread and not trapped, that state takes the change of the one without it.", "As the Fermi level rises through the gap, the defect's charge goes from +2 to 0, then −2. (+2/0) lies 1.74 eV above the valence-band top and 4.47 eV below the conduction-band bottom. It takes more than one electron at once (negative U), and there the charge +1 lies 0.13 eV higher. (0/−2) lies 4.79 eV above the valence-band top and 1.42 eV below the conduction-band bottom. It takes more than one electron at once (negative U), and there the charge −1 lies 0.61 eV higher.", "Counting from the valence-band top, the study from r²SCAN's energies, in HSE06's gap of 4.9 eV, has (+2/+1) unsettled at 0.38 eV; (+1/0) at 0.75 eV; (0/−2) at 3.86 eV. That puts (+1/0) 4.18 eV and (0/−2) 1.07 eV below HSE06's conduction-band bottom. That study's energy at a charge of +1 isn't plain r²SCAN's, whose self-interaction tends to spread a carrier. The trapped hole's energy is taken from its orbital, as calculated in the same structure without that carrier.", "At a charge of 0, it has 6 O at 2.28 Å, where La had 6 O at 2.45 Å. At a charge of +2, it has 6 O at 2.11 to 2.28 Å, where La had 6 O at 2.45 Å, and lies 0.4 Å off the site, and 2 O atoms have moved 0.8 to 0.9 Å towards the defect's site, and two O have formed a bond of 1.49 Å. At a charge of −2, it has 6 O at 2.75 to 2.80 Å, where La had 6 O at 2.45 Å.", "The defect's own relaxation in DD-RSH-CAM gained 0.09 eV at +2, 0.09 eV at +1, 0.01 eV at 0, 0.01 eV at −1 and 0.01 eV at −2. With self-interaction taken out, the study in r²SCAN traps a hole 0.75 eV from the valence-band top, at a charge of +1. Methods can differ by half an eV or more on such a carrier, even on one structure.", "The following capture's numbers are only for information, and aren't settled, since one of its two states isn't counted as stable. At a charge of +2 the defect can capture an electron from the conduction-band bottom, which frees 4.34 eV. Its luminescence isn't settled, since a carrier has a wide orbital, which in so small a cell gains too much by exchange with itself, so these numbers are only for information. The atoms then move, by 5.3 amu^½ Å in mass-weighted distance, and give 3.76 eV to phonons, so the emission peaks at 0.58 eV. Of that relaxation, 0.28 eV is the correction for the cell's size, mostly for the ions' polarisation beyond it. The motion and its forces are only those within the cell. By the forces that set off that motion, the phonons' mean energy is 17 meV, and so the Huang–Rhys factor is 218. That makes the band 0.60 eV wide at half its height in the cold, and 1.06 eV at 300 K. The two states' parabolas cross 0.02 eV up, which is the classical barrier to capture without light. Any error in DD-RSH-CAM's gap passes into these energies. This capture is at the level (+2/+1), 1.87 eV above the valence-band top and 4.34 eV below the conduction-band bottom. That isn't among the levels above, since the state at a charge of +1 misses being stable by 0.13 eV where it comes nearest. In that state, with one unpaired electron and 74% of the atoms' spin on one O, it has 6 O at 2.17 to 2.34 Å, where La had 6 O at 2.45 Å.", "In the study in r²SCAN, but for the move of the valence-band top to HSE06's, the last hole at a charge of +2 is bound hardly more deeply, if at all, than one that traps itself in the perfect crystal, which gains 0.36 eV with its self-interaction avoided. So it may belong or pass to the host, and that charge may not be stable. In our tests on oxides of Zn, Cd or main-group metals, DD-RSH-CAM's gap was usually wider than the measured one, in nine of them by 0.7 eV on average. So this gap may be too wide, and levels may lie nearer one edge or both than is given.", "At a charge of +2, some of the holes are in a bond between the host's own O atoms. In DD-RSH-CAM the lowest such bond that we found in the perfect crystal, calculated likewise, has its own level (+2/0) 1.57 eV above the valence-band top. To move two of the defect's holes into one far away would cost 0.35 eV at +2."]}, "run_times": ["HSE06 single point, with a search for lower states, in our DFT code (80 atoms): 20 s on one H100.", "HSE06 relaxation, with a search for lower states, in our DFT code (80 atoms): 20 s on one H100.", "HSE06 band edges of the host in our DFT code (40 atoms): 65 s on 16 vCPUs (Intel Xeon).", "HSE06 relaxation of the host's own cell in our DFT code (40 atoms): 213 s on 8 vCPUs (Intel Xeon).", "HSE06 band edges of the host in our DFT code (40 atoms): 107 s on 8 vCPUs (AMD EPYC).", "HSE06 relaxation, with a search for lower states, in our DFT code, 5 runs (80 atoms): 643 to 1,897 s each on 8 vCPUs (AMD EPYC, Intel Xeon).", "DD-RSH-CAM single point, with a search for lower states, in our DFT code, 2 runs (80 atoms): 868 to 1,517 s each on 8 vCPUs (AMD EPYC).", "DD-RSH-CAM relaxation, with a search for lower states, in our DFT code, 6 runs (80 atoms): 792 to 4,651 s each on 8 vCPUs (AMD EPYC, Intel Xeon).", "DD-RSH-CAM band edges of the host in our DFT code (40 atoms): 56 s on 16 vCPUs (AMD EPYC).", "DD-RSH-CAM relaxation of the host's own cell in our DFT code (40 atoms): 200 s on 8 vCPUs (AMD EPYC).", "DD-RSH-CAM band edges of the host in our DFT code (40 atoms): 292 s on 8 vCPUs (Intel Xeon).", "HSE06 single point, with a search for lower states, in our DFT code (80 atoms): 713 s on 8 vCPUs (AMD EPYC).", "HSE06 single point of a reference in our DFT code, 2 runs (1 to 4 atoms): 26 to 67 s each on 8 vCPUs (AMD EPYC).", "r²SCAN single point, with a search for lower states, in our DFT code, 5 runs (80 atoms): 84 to 268 s each on 8 vCPUs (AMD EPYC, Intel Xeon).", "r²SCAN single point of a reference in our DFT code, 2 runs (1 to 4 atoms): 4 to 5 s each on 8 vCPUs (AMD EPYC).", "G₀W₀ of the host in our DFT code (40 atoms): 53 s on 16 vCPUs (AMD EPYC).", "G₀W₀ of a doped supercell in our DFT code, 2 runs (80 atoms): 150 to 199 s each on 16 vCPUs (AMD EPYC, Intel Xeon)."]}